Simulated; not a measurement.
{"film": "Co", "face": "Co(0001)", "precursor": "CoH(PF3)4", "co_reactants": ["CH3CH2OH"], "about": "A calculated cycle of thermal atomic layer deposition (ALD), in growth on one face of the film itself, so it says nothing of nucleation on another material. Its values are calculated, and use a measurement only where they say so. The precursor and the process may never have been tried, and volatility wasn't calculated. * marks an adsorbed species, (g) a gas and (s) a solid. Formulas show which atoms are joined, and no multiple bonds.", "caveat": "In rev-vdW-DF2's tests of this slab with Cl, CO and an adatom, a finer k-mesh than the energies' moved an energy of adsorption by up to 0.02 eV (1.2%), a wider cell (where the site was the same) by 0.01 eV (0.7%), and more held layers by 0.02 eV (0.9%), where the percentages are of those energies' mean size. r²SCAN+rVV10 makes the clean slab a stronger magnet than rev-vdW-DF2 does (1.80 μB an atom against 1.67), and can stand apart on it: counted from CH₄ and H₂, it puts a C atom 0.67 eV higher, against at most 0.13 on the pure metals without spin.", "series": ["Thermal ALD on Co(0001) with CH3CH2OH, in which the metal's precursor changes", "Thermal ALD on Co(0001) from CoH(PF3)4, in which the co-reactant changes", "Thermal ALD from CoH(PF3)4 and CH3CH2OH, in which the film or its face changes"], "conditions": "CoH(PF3)4 at 10 Pa for 2 s, then CH3CH2OH at 100 Pa for 10 s, each followed by 5 s in vacuum.", "method": {"slab": "The slab was cut from the crystal at rev-vdW-DF2's lattice (a = 2.478, c = 4.003 Å), and is 6.0 Å thick, with its lowest 50% of atoms held. It's a magnet in rev-vdW-DF2, with up to 1.7 μB on an atom, and the learned potentials that proposed its structures take no spin.", "dft": "Plane-wave PAW DFT in our DFT code. Each adsorbed fragment and each step was calculated alone on a slab about 11 to 14 Å wide. Learned potentials proposed poses and paths, and rev-vdW-DF2 gave the structures and the adsorbates' harmonic vibrations. r²SCAN+rVV10, optB88-vdW and RPBE are single points on those. optB88-vdW is close kin to rev-vdW-DF2, so their agreement shows little. RPBE has no dispersion, and can leave a molecule unbound on those structures, which acts as a false barrier to its landing, so its kinetics means little for bulky precursors.", "network": "The steps were listed by rule: the loss of each ligand, the scissions of small fragments, chosen transfers of H and of ligands, and the ways to volatile products. A step outside that list may be faster. A metal complex or silane that any of our cycles doses is taken only in the pose in which it lands, even where a step makes it on the face. Some have a form that is lower by 0.2 to about 2 eV, so such a step can be far too slow. A larger ligand breaks down only by the one or two routes that a rough search with the learned potential PET-MAD found easiest, and takes H in one order. That choice matters: for one Ru precursor, adding other cycles' carbon fragments cut the growth 7 to 600 times, and the precursor's own deposition thousands of times.", "rates": "Harmonic transition-state theory, on the adsorbates' own modes less a saddle's lowest, with those under 50 cm⁻¹ raised to that, and ideal gases with their full entropy. There's no tunnelling, and equivalent paths count once. Diffusion and a molecule's landing in its adsorbed state are assumed to have no barrier. An atom joins or leaves a solid, with no barrier, as a bare adatom. On a flat face a lone one usually lies well above the solid, so the last ligand may leave more easily at a real step or island. A metal atom can also do so with one of the face's O, as at a kink, and in a further run with one halogen. Either can give etching, which may or may not be real. Where DFT's layers of a compound film's own elements, or of Al or Zn, gather into islands, atoms also pass straight between those and the solids, which can speed etching as well as growth, though a step's values are a lone adatom's. Other atoms first have to leave theirs.", "simulation": "Our own mean-field rate equations, with 15 sites a nm² and nothing fitted to measurements, ran from the clean face for up to 100 cycles. Residues can go on building up for thousands, so even a growth that isn't marked as still changing may later fall, or stop. By-products never return, one with a metal, Si or B but no C or H leaves no faster than its vapour pressure in that functional allows (where it isn't also a reactant, and the calculated solids and 100 Pa of O2 can make it up; RPBE's is often many powers of ten above the others', and can give false etching), and the face keeps its structure. In a cycle, residues stay on top and block the face, and a solid that their chemical potentials favour is only noted. The precursor was also run by itself, on the steps that all its cycles on this face share, and once more with its metal's carbides, nitrides, oxides and phosphides free to grow and one atomic layer of the film within reach. Any carbon of its own can also become graphite, with no barrier, in a third such run, and in no other. In those three its own O, and its N except on a nitride, are crowded as its other fragments are. No other solid has a surface of its own, so the model can miss the growth of an oxide that ends a real window. The cycles ended sooner only where they repeated exactly, or were very slow to integrate. Any others are marked as still changing if their deposit varied by over 5% plus 0.005 atoms a nm² in the last 30, unless they swing. A swing's mean can depend on the time steps. Bare foreign adatoms that are under 1e-20 a site name no solid, unless the face also holds islands of them, or bare carbon chains.", "crowding": "A fragment's binding weakens as in DFT's layers of it, or of one with the same two or more atoms other than H, and steeply beyond the densest, which a small cell can make too sharp for a large ligand. Any other, and NH3, is raised by the layer's spreading pressure times its van der Waals footprint, and if it's volatile by at most its binding. Any attraction in DFT's layers is left out, unless single atoms gather into islands. A gas with a calculated vapour pressure counts as volatile above 1e-4 Pa, a sharp switch that can itself start or stop the growth. Only this cycle's own layers lend their curves, so another cycle on this face may crowd the same fragment differently. A molecule that may lie on top of the layer takes almost no room, so one that evaporates slowly can pile up past a layer. A metal complex's saddle is raised as its reactants are, and any other by the mean of its two sides. There are no hydrogen bonds between unlike species, so NH3 and H2O are hindered too much. In 5678 of our rev-vdW-DF2 calculations of a fragment or a saddle in a layer of another, made after this rule was chosen, the mean rise was 0.52 eV, and 0.80 eV by this rule, whose mean error was 0.50 eV (77% of the rises' mean size). 40% of those layers were of O, CO, Cl or F, and 75% on pure metals. A full layer can jam, since a step's products need their whole size in it, which can give a false lack of growth. Growth can be very sensitive to those sizes: making one residue 7% smaller cut one cycle's a hundredfold, and giving fragments that differ only in H their own sizes, in place of one, moved some onsets by over 200 K, in several functionals alike. The model also assumes that H crowds only H, that bare metal atoms crowd only each other, that a co-reactant's own O, N, halogen, Si, B, Al or Zn species crowd only each other (but for O beside a halide or oxide precursor), and that all the rest crowd each other. In DFT's layers those groups do crowd each other. The assumption stands in for a real layer's defects and for reactions on top of it, so the groups' amounts can add up to more than a real face holds. One further run has a single group. Where a layer was calculated in two cells, and its lone fragment binds more strongly in the wider one than in the narrower, that gain is left out, as is any smaller repulsion."}, "checks_against_measurements": ["This model missed our pass mark against published processes (70% of each outcome right, and temperatures within 50 K, better than guessing their median and 75% in order). So did an earlier version, whose cases guided its changes. It ran at its own doses, on flat faces, and is fitted to no case, but wasn't built blind to any. Growth counted, self-limited or not, at any temperature that the paper tried, unless one foreign solid stayed favoured. The figures are rev-vdW-DF2's. Its new cases are too few for a pass. Of 6 processes that grew the metal, it grew it in 3, but all of those are just old cases with one more dose. In 6 that grew an oxide or a nitride, it grew no metal, but nothing else either. For 7 precursors, its temperatures of decomposition were a mean 219 K from the published ones (42% of the absolute temperature; +162 K with its sign), or 120 K (23%; +40 K) if their carbon can become graphite, against 85 K for guessing their median. Many of the published ones are only upper bounds, and one is disputed. On the old cases, which are no test of the changes, it grew the metal in 19 of the 24 that did (RPBE in 4, and rev-vdW-DF2 in 2 if every adsorbate crowds every other), and wrongly in 3 of the 11 that didn't. It was off by 78 K (16%; +58 K) in 18 lowest reported temperatures of growth, against 47 K for guessing, and by 267 K (50%; +255 K) in 8 of decomposition, or 126 K (24%; +37 K) with graphite, against 86 K. Temperatures outside 50 to 650 °C count as those ends, and without graphite 9 of the 15 precursors didn't decompose below 650 °C. Most of the processes that grew the metal burn the ligands of Ru, Rh or Ir, and none confirms the model's growth from a chloride, or of a silicide or an aluminide.", "The model also missed our pass mark on published processes for Co, Cu, Ni, Pt, W and four nitrides, with no silicide or aluminide among them. They were listed beforehand, but the model was then changed after runs on closely related cycles, and a few weren't calculated. In rev-vdW-DF2 it grew the metal in 13 of 15 that did (7 if every adsorbate crowds every other, and 4 in RPBE), though two of those were only a Cu precursor's own decomposition. The count stayed at 13 until more of nitrogen's steps were added, which made it 14, but that came after these results had been seen, so the gain is no test. It grew the metal in just 2 of 12 more that had been set aside as poorer tests. It grew a conducting nitride in 2 of 10 that did, and only from 450 °C. Of 28 that gave an oxide, another nitride or nothing, it wrongly grew the conductor in 11 (4 with that crowding), and nothing in 14. With O₂ or O₃ as the only co-reactant, all 12 processes of Co, Cu, Ni and W really gave oxides, but it gave the metal in 7. It was off by a mean 122 K (23% of the absolute temperature; +89 K with its sign) in 11 lowest reported temperatures of growth, most of all on the nitrides, against 79 K for guessing their median. In 11 temperatures of decomposition, many only bounds and none on Cu or Ni, it was off by 264 K (51%; +264 K), or 135 K (26%; +84 K) with graphite, against 66 K. Those figures count as 650 °C the 2 that didn't grow below that, and the 7 that didn't decompose (1 with graphite).", "Against the tabulated enthalpies of 26 whole reactions of 12 precursors (halides, carbonyls and RuO₄), for each molecule of precursor, the mean absolute error was 1.57 eV (47% of the mean size) in rev-vdW-DF2, 1.59 (47%) in r²SCAN+rVV10, 1.94 (57%) in optB88-vdW and 1.76 (52%) in RPBE. Every one was too far uphill in every method, so the methods' spread doesn't show this error. VASP repeated three of them in all but RPBE, and was a further 0.05 to 0.36 eV uphill (2% to 13% of the error). In rev-vdW-DF2, 93 differences between them of over 0.3 eV (5.1 on average) were 15% off, and 95% had the right sign. So rev-vdW-DF2 missed our pass mark (0.5 eV and 15%). For 3 that burn two precursors' ligands, the mean absolute error was 5.53 eV (8.9% of the mean size) in rev-vdW-DF2, 4.46 (7.1%) in r²SCAN+rVV10, 5.67 (9.1%) in optB88-vdW and 4.88 (7.8%) in RPBE. So rev-vdW-DF2 missed our pass mark (the same).", "Against 15 barriers of small molecules on Ru, Rh, Ir and NiAl, derived from measurements (three are those of functionals that match molecular beams, one of them RPBE), the mean absolute error was 0.41 eV (46% of the mean size) in rev-vdW-DF2, 0.50 (55%) in r²SCAN+rVV10, 0.35 (39%) in optB88-vdW and 0.16 (18%) in RPBE. On average rev-vdW-DF2 put the 7 from the gas 0.56 eV (77%) too low, the 5 splittings on the surface 0.29 eV (31%) too low and the 3 recombinations 0.28 eV (22%) too high. In rev-vdW-DF2, 29 differences between them of over 0.2 eV (0.87 on average) were 58% off, and 86% had the right sign. So rev-vdW-DF2 missed our pass mark (0.2 eV and 25%, with differences under 50% off and 85% right in sign). RPBE met it. Trends between faces are barely tested. No measured case had a halogen, a precursor or a large ligand, or was on Mo or a silicide.", "Against 9 binding energies of H, O and small molecules on Ru, Rh and Ir, derived from measurements, the mean absolute error was 0.33 eV (29% of the mean size) in rev-vdW-DF2, 0.49 (43%) in r²SCAN+rVV10, 0.33 (29%) in optB88-vdW and 0.29 (25%) in RPBE. In rev-vdW-DF2, all of them were too strong. RPBE's error is mostly that of NH₃ and two alkanes, which it binds too weakly or not at all. In rev-vdW-DF2, 7 differences between them of over 0.2 eV (0.61 on average) were 25% off, and 100% had the right sign. So rev-vdW-DF2 missed our pass mark (0.2 eV and 25%, with differences under 50% off and 85% right in sign). Trends between faces are barely tested. No measured case had a halogen, a precursor or a large ligand, or was on Mo or a compound."], "this_network": {"fragments": 61, "steps": {"with a saddle": 83, "with no saddle on their lowest proposed path": 3, "with an estimated top": 2, "dropped, since a fragment of theirs falls apart by itself": 2}, "layers": 13}, "how_steps_are_given": "Each functional's list is the reaction energy and the barrier (electronic, in eV), and log10 of the rate constant per second at 200, 300 and 400 °C. All are for the bare face, and count from reactants that lie apart, so crowding changes them. A rate is the constant times each reactant's coverage, and a landing's is for one site at its dose's pressure. The bonds and the prefactor are rev-vdW-DF2's, and the prefactor goes with the electronic barrier at 300 °C. The lists of fastest steps rank only scissions, chosen transfers and desorption, and not additions or most other reverse steps, which may be faster.", "cycle": {"simulation": "rev-vdW-DF2's at 75 °C", "outcome": "unlimited growth, with solid Co2P favoured", "its last cycle's balance for each Co atom, to two figures, without traces but with side reactions, which an endless supply of gas can make huge": "CoH(PF3)4(g) + 17 CH3CH2OH(g) → Co(s) + 4 PF3(g) + 0.066 CH2CHOH(g) + 17 CH3CHO(g) + 18 H2(g)", "route": "One closed route along that cycle's net flows, for one unit of Co. Others run beside it, so its net reaction needn't be the balance. On balance this route takes up no CH3CH2OH.", "net": {"reaction": "CoH(PF3)4(g) → Co(s) + 4 PF3(g) + 1/2 H2(g)", "electronic energy, and free energy at 200, 300 and 400 °C with each gas at 1 bar, in eV": {"rev-vdW-DF2": [2.09, -0.84, -1.39, -1.93], "r²SCAN+rVV10": [2.85, -0.08, -0.63, -1.17], "optB88-vdW": [2.04, -0.89, -1.44, -1.98], "RPBE": [1.43, -1.5, -2.05, -2.58]}, "agreement": "The functionals agree on the sign at 300 °C, where they differ by up to 1.42 eV, or 103% of its mean size.", "by_other_methods": {"about": "Enthalpy at 298 K, partly from measurement. The gases and the solid's free atoms are in each method, in Gaussians, with rev-vdW-DF2's vibrations. The atoms condense by their elements' measured enthalpies of sublimation (CRC Handbook, 2000), and a compound forms from its elements in rev-vdW-DF2. It has no spin–orbit coupling, whose lowering of a heavy atom would put deposition further downhill. No rate or simulation uses it. Against the tabulated enthalpies of 12 reductions of gaseous halides and oxides by H₂, the mean absolute error was 0.46 eV (20% of the mean size) in ωB97M-V, 0.55 (23%) in ωB97M(2) and 0.35 (15%) in CCSD(T). So ωB97M-V missed our pass mark (0.5 eV and 15%). On the 26 reactions by which the slabs' methods were checked, the mean absolute error was 0.72 eV (21% of the mean size) in ωB97M-V, 0.85 (25%) in ωB97M(2) and 0.32 (9.4%) in CCSD(T). On the 3 that burn ligands, the mean absolute error was 1.68 eV (2.7% of the mean size) in ωB97M-V, 1.68 (2.7%) in ωB97M(2) and 0.32 (2.1%) in CCSD(T) (on the 1 that gave a value). No scored case had Rh or Ir. The double hybrid ωB97M(2) can break down on Ni and Co complexes: it gives 4.0 eV for Ni(CO)4 → Ni + 4 CO, over twice CCSD(T)'s 1.9. No scored case had Co.", "enthalpy_at_25_°C_eV": {"ωB97M-V": 0.78, "ωB97M(2)": 4.07}}}, "doses": [{"dose": "CoH(PF3)4", "sum": "CoH(PF3)4(g) → Co(s) + 4 PF3(g) + H*", "steps": [{"step": "CoH(PF3)4(g) → CoH(PF3)4*", "rev-vdW-DF2": [-0.56, 0.0, 3.6, 3.5, 3.0], "r²SCAN+rVV10": [-0.76, 0.0, 3.6, 3.6, 3.5], "optB88-vdW": [-0.78, 0.0, 3.6, 3.6, 3.5], "RPBE": [0.36, 0.36, -5.4, -4.5, -3.8]}, {"step": "CoH(PF3)4* → Co(PF3)4* + H*, with no saddle by assumption", "note": "Many starts of CoH(PF3)4* fell apart as they relaxed on the learned potential PET-MAD, so the simulation lets it split and rejoin with no saddle, beside any path that has one. DFT didn't test that.", "reaction_energy_eV": {"rev-vdW-DF2": -0.72, "r²SCAN+rVV10": -1.08, "optB88-vdW": -0.59, "RPBE": 0.84}}, {"step": "Co(PF3)4* → Co(PF3)3* + PF3*", "rev-vdW-DF2": [-1.74, 0.55, 7.6, 8.5, 9.2], "r²SCAN+rVV10": [-1.83, 0.74, 5.5, 6.9, 7.8], "optB88-vdW": [-1.69, 0.6, 7.0, 8.1, 8.9], "RPBE": [-1.85, 0.78, 5.1, 6.5, 7.5], "bonds_at_the_saddle": "Co–P 2.83 Å", "log10_prefactor": 13.3}, {"step": "Co(PF3)3* → Co(PF3)2* + PF3*", "rev-vdW-DF2": [-0.19, 0.36, 8.6, 9.3, 9.7], "r²SCAN+rVV10": [-0.03, 0.42, 7.9, 8.7, 9.3], "optB88-vdW": [-0.18, 0.38, 8.4, 9.1, 9.6], "RPBE": [-0.28, 0.47, 7.5, 8.3, 8.9], "bonds_at_the_saddle": "Co–F 2.64 Å", "log10_prefactor": 12.5}, {"step": "Co(PF3)2* → Co(PF3)* + PF3*", "note": "In DFT further bonds parted beyond its top.", "rev-vdW-DF2": [-0.12, 0.19, 10.9, 11.2, 11.4], "r²SCAN+rVV10": [-0.13, 0.14, 11.4, 11.6, 11.8], "optB88-vdW": [-0.1, 0.22, 10.6, 10.9, 11.2], "RPBE": [-0.32, 0.16, 11.1, 11.4, 11.6], "bonds_at_the_saddle": "Co–P 2.86 Å", "log10_prefactor": 12.8}, {"step": "Co(PF3)* → Co* + PF3*", "note": "Its lowest proposed path had no saddle. Any further barrier is the height of a pose on that path over the lowest one.", "rev-vdW-DF2": [-0.09, 0.0, 12.6, 12.5, 12.5], "r²SCAN+rVV10": [-0.09, 0.0, 12.4, 12.4, 12.3], "optB88-vdW": [-0.09, 0.0, 12.7, 12.6, 12.5], "RPBE": [-0.2, 0.0, 13.0, 12.9, 12.8], "log10_prefactor": 12.5}, {"step": "PF3* → PF3(g)", "times": "4", "rev-vdW-DF2": [1.5, 1.5, 1.5, 4.0, 5.8], "r²SCAN+rVV10": [1.77, 1.77, -1.5, 1.6, 3.8], "optB88-vdW": [1.48, 1.48, 1.6, 4.1, 5.9], "RPBE": [0.85, 0.85, 8.3, 9.7, 10.6], "log10_prefactor": 17.2}, {"step": "Co* → Co(s)", "reaction_energy_eV": {"rev-vdW-DF2": -1.03, "r²SCAN+rVV10": -0.95, "optB88-vdW": -0.98, "RPBE": -0.94}}]}, {"dose": "CH3CH2OH", "sum": "H* → 1/2 H2(g)", "steps": [{"step": "2 H* → H2*, with no saddle by assumption", "times": "1/2", "note": "Many starts of H2* fell apart as they relaxed on the learned potential PET-MAD, so the simulation lets it split and rejoin with no saddle, beside any path that has one. DFT didn't test that.", "reaction_energy_eV": {"rev-vdW-DF2": 0.81, "r²SCAN+rVV10": 0.94, "optB88-vdW": 0.78, "RPBE": 0.78}}, {"step": "H2* → H2(g)", "times": "1/2", "rev-vdW-DF2": [0.29, 0.29, 11.6, 12.0, 12.3], "r²SCAN+rVV10": [0.34, 0.34, 11.0, 11.6, 11.9], "optB88-vdW": [0.22, 0.22, 12.4, 12.7, 12.9], "RPBE": [0.02, 0.02, 13.0, 13.1, 13.1], "log10_prefactor": 14.6}]}]}, "competing_reactions": {"fastest_steps_of_each_reactant_and_ligand": {"CoH(PF3)4*": [{"step": "CoH(PF3)4* → Co(PF3)4* + H*, with no saddle by assumption", "values": "as above"}, {"step": "CoH(PF3)4* → CoH(PF3)4(g)", "rev-vdW-DF2": [0.56, 0.56, 12.2, 13.1, 13.1], "r²SCAN+rVV10": [0.76, 0.76, 10.1, 11.3, 12.1], "optB88-vdW": [0.78, 0.78, 9.9, 11.1, 12.0], "RPBE": [-0.36, 0.0, 13.0, 13.1, 13.1], "log10_prefactor": 18.0}, {"step": "CoH(PF3)4* → Co(PF3)4* + H*", "rev-vdW-DF2": [-0.72, 0.32, 10.6, 11.0, 11.3], "r²SCAN+rVV10": [-1.08, 0.26, 11.2, 11.5, 11.8], "optB88-vdW": [-0.59, 0.31, 10.7, 11.1, 11.4], "RPBE": [0.84, 0.99, 3.1, 4.6, 5.7], "bonds_at_the_saddle": "Co–H 1.84 Å", "log10_prefactor": 13.8}], "CH3CH2OH*": [{"step": "CH3CH2OH* → CH3CH2OH(g)", "rev-vdW-DF2": [0.64, 0.64, 10.0, 11.0, 11.7], "r²SCAN+rVV10": [0.78, 0.78, 8.5, 9.8, 10.6], "optB88-vdW": [0.7, 0.7, 9.4, 10.5, 11.2], "RPBE": [-0.07, 0.0, 13.0, 13.1, 13.1], "log10_prefactor": 16.7}, {"step": "CH3CH2OH* → CH3CH2O* + H*", "rev-vdW-DF2": [-0.85, 0.73, 6.7, 7.8, 8.6], "r²SCAN+rVV10": [-1.09, 0.58, 8.4, 9.2, 9.7], "optB88-vdW": [-0.82, 0.79, 6.2, 7.3, 8.1], "RPBE": [-0.57, 0.88, 5.1, 6.5, 7.4], "bonds_at_the_saddle": "O–H 1.24 Å", "log10_prefactor": 14.2}, {"step": "CH3CH2OH* → CH3CHOH* + H*", "rev-vdW-DF2": [0.1, 0.83, 4.8, 6.1, 7.0], "r²SCAN+rVV10": [0.05, 0.9, 4.0, 5.4, 6.4], "optB88-vdW": [0.23, 0.94, 3.7, 5.1, 6.2], "RPBE": [0.51, 1.11, 1.9, 3.6, 4.9], "bonds_at_the_saddle": "C–H 1.55 Å", "log10_prefactor": 13.4}], "PF3*": [{"step": "PF3* → PF2* + F*", "rev-vdW-DF2": [0.04, 1.02, 2.2, 4.1, 5.4], "r²SCAN+rVV10": [-0.1, 1.09, 1.4, 3.4, 4.8], "optB88-vdW": [0.06, 1.04, 2.0, 3.9, 5.2], "RPBE": [0.24, 1.2, 0.3, 2.5, 4.0], "bonds_at_the_saddle": "P–F 2.15 Å", "log10_prefactor": 13.0}, {"step": "PF3* → PF3(g)", "values": "as above"}]}, "the_precursor_alone": {"about": "One dose and purge of the precursor on the clean face at 400 °C, in rev-vdW-DF2's simulation.", "gases_given_off_less_taken_up_per_nm2": {"PF3(g)": 380, "CoH(PF3)4(g)": -96, "H2(g)": 43, "HF(g)": 9.2}, "left_on_each_nm2": {"P*": 3.2, "F*": 0.34}, "one_of_its_routes": "CoH(PF3)4(g) → Co(s) + 4 PF3(g) + 1/2 H2(g)", "steps": [{"step": "CoH(PF3)4(g) → CoH(PF3)4*", "values": "as above"}, {"step": "CoH(PF3)4* → Co(PF3)4* + H*, with no saddle by assumption", "values": "as above"}, {"step": "Co(PF3)4* → Co(PF3)3* + PF3*", "values": "as above"}, {"step": "Co(PF3)3* → Co(PF3)2* + PF3*", "values": "as above"}, {"step": "Co(PF3)2* → Co(PF3)* + PF3*", "values": "as above"}, {"step": "Co(PF3)* → Co* + PF3*", "values": "as above"}, {"step": "PF3* → PF3(g)", "times": "4", "values": "as above"}, {"step": "2 H* → H2*, with no saddle by assumption", "times": "1/2", "values": "as above"}, {"step": "H2* → H2(g)", "times": "1/2", "values": "as above"}, {"step": "Co* → Co(s)", "values": "as above"}]}, "by_thermodynamics": {"about": "Each reactant's most favourable overall reaction by itself or with the film, whatever its rate, among the calculated solids and this network's gases, by rev-vdW-DF2's free energy at 300 °C.", "CoH(PF3)4": {"reaction": "CoH(PF3)4(g) → 1/3 Co2P(s) + 1/3 Co(s) + 11/3 PF3(g) + HF(g)", "electronic energy, and free energy at 200, 300 and 400 °C with each gas at 1 bar, in eV": {"rev-vdW-DF2": [1.97, -1.01, -1.58, -2.14], "r²SCAN+rVV10": [2.84, -0.13, -0.7, -1.27], "optB88-vdW": [2.02, -0.96, -1.53, -2.09], "RPBE": [1.36, -1.61, -2.18, -2.75]}, "agreement": "The functionals agree on the sign at 300 °C, where they differ by up to 1.48 eV, or 99% of its mean size."}, "CH3CH2OH": {"reaction": "CH3CH2OH(g) → 1/2 CO2(g) + 3/2 CH4(g)", "electronic energy, and free energy at 200, 300 and 400 °C with each gas at 1 bar, in eV": {"rev-vdW-DF2": [-0.68, -1.36, -1.48, -1.6], "r²SCAN+rVV10": [-0.68, -1.36, -1.48, -1.6], "optB88-vdW": [-0.71, -1.4, -1.52, -1.63], "RPBE": [-0.92, -1.61, -1.72, -1.84]}, "agreement": "The functionals agree on the sign at 300 °C, where they differ by up to 0.24 eV, or 15% of its mean size."}}, "decomposition_in_the_gas": {"method": "Single points in Gaussian bases in our DFT code, on PBE0-D3(BJ) structures, for the single steps that a search with the learned potential OrbMol-v2 found likeliest. Saddles have transition-state theory's rates, and bonds that break without one a ceiling, from rejoining at every collision. The rates are for 10 Pa of the vapour in 100 Pa of N2, and are forward ones alone, so less is lost where the products rejoin. Surfaces, chains and routes of several steps aren't counted, and can be far faster. Against 5 measured rates of silanes' and aluminium alkyls' eliminations at high pressure, the rates were off by a mean factor of 18.1 in ωB97M-V, 19.8 in PBE0-D3(BJ) and 86.0 in r²SCAN-D4. As free-energy barriers, in ωB97M-V, 8 differences between them of over 0.2 eV (0.68 on average) were 29% off, and 100% had the right sign. So ωB97M-V missed our pass mark (tenfold, with differences under 50% off and 85% right in sign). No transition metal's rate was checked, nor the slowing at low pressure. These rates aren't in the simulation.", "CoH(PF3)4": {"fastest_at_400_°C": "CoH(PF3)4 → CoH(PF3)3 + PF3", "log10 of a ceiling on the calculated channels' forward rate per second at 200, 300 and 400 °C": {"ωB97M-V": [-0.3, 3.3, 5.7], "PBE0-D3(BJ)": [-1.5, 2.3, 5.0], "r²SCAN-D4": [-3.6, 0.6, 3.5], "ωB97M(2)": [-6.0, -1.4, 1.8], "CCSD(T)": [-2.4, 1.6, 4.3]}}, "CH3CH2OH": {"fastest_at_400_°C": "CH3CH2OH → C2H4 + H2O", "log10 of the calculated channels' forward rate per second at 200, 300 and 400 °C": {"ωB97M-V": [-16.4, -11.2, -7.5], "PBE0-D3(BJ)": [-16.1, -10.9, -7.2], "r²SCAN-D4": [-14.7, -9.7, -6.2], "ωB97M(2)": [-16.9, -11.6, -7.8], "CCSD(T)": [-17.1, -11.8, -7.9]}}}}, "simulated_growth": {"about": "Simulated every 25 °C. Growth is the metal's atoms a nm² in the last cycle, and counts from 0.15. It's unlimited, as in chemical vapour deposition, if it's over 30 or if a dose of the precursor by itself still deposits over a quarter as much after 200 to 1,900 s of it, on the shared steps, which lack any traps or routes that this cycle's add. That deposit may then still be changing, by tenfold or more. What one reactant deposits otherwise is named at about that share, and etching is a net loss of the metal. Such rates assume an endless supply of gas. Self-limited growth needn't be saturated, since the cycle may clear the residues that stop a reactant by itself. A window is where growth is self-limited, the metal's share of the deposit is within 9 at.% of the film's, the precursor doesn't go on depositing with its residues, and no foreign solid is named. One is named only if it's favoured at the end of every dose (in unlimited growth, of the precursor's), among the elements and the incomplete set of compounds, nearly all binary, that were calculated. The face also has to hold over one atom a nm² of each of its foreign elements, even if only in whole ligands, so a solid may be favoured within a window too. Of several, the one that gains most for each of its atoms is named, though another may be more stable. All four functionals put every checked deposition from a halide, a carbonyl or RuO4 too far uphill, by about half of its enthalpy's mean size, so a lack of growth, or etching, may be false even where they agree.", "doubt": "With no Hubbard U, rev-vdW-DF2 forms CoO from its elements with a static energy of -1.58 eV, 32% less in size than r²SCAN+rVV10's -2.33, so it may miss an oxide. Growth counts as self-limited at 600 to 650 °C in r²SCAN+rVV10, though it's unlimited at a lower temperature. Only thresholds tell the two apart, so it may still rise in step with the dose. At 200 °C in r²SCAN+rVV10, where no growth is given, Co starts to deposit within 200 more cycles, though perhaps not as the pure film. A functional was run so long at one temperature at most, so growth may start late at others too. Near or below the simulated amounts of C*, DFT's layers rebuild the face or react, so their saturation is unsure, and a real face may go on reacting.", "rev-vdW-DF2": {"outcomes": {"50 °C": "no growth of Co, with solid Co2P favoured", "75 °C": "unlimited growth, with solid Co2P favoured", "100 to 200 °C": "unlimited growth, with solid C favoured", "225 to 300 °C": "no growth of Co, with solid C favoured; the precursor by itself deposits more if its residues can form Co2P", "325 °C": "unlimited growth, with solid C favoured; the precursor by itself deposits more if its residues can form Co2P", "350 to 650 °C": "no growth of Co, with solid C favoured; the precursor by itself deposits more if its residues can form Co2P"}, "°C": [100, 150, 200, 250, 300, 350, 400], "Co in a cycle": [1.1, 1.0, 0.18, 0.026, 0.13, 0.023, 0.0051], "Co from the precursor alone": [1.2, 4.2, 3.6, 1.1, 1.2, 1.3, 1.4], "the same if its residues can form solids": [0.036, 0.59, 2.0, 5.6, 18, 44, 94], "still_changing_in_the_last_cycle": "125 to 375 °C", "earlier_cycles_that_did_grow_where_the_last_doesn't,_if_ten_or_more": {"225 °C": 77, "250 °C": 49, "275 °C": 38, "300 °C": 81, "350 °C": 65, "375 °C": 42, "400 °C": 32}, "at_50_°C_where_the_cycles_give_no_growth": {"left_on_each_nm2": {"F*": 3.3, "H*": 3.1, "PF3*": 1.5, "PF*": 0.86}, "most_limiting_step": "PF3* → PF3(g), in the dose and purge of CH3CH2OH. Its barrier on the bare face is 1.50 eV. Made ten times faster both ways, it raises the growth a few cycles later from 0.11 to 0.27, the most of 10 tried that pile up no residue. Over the last 20 of 200 more cycles the mean growth is 0.22 with that haste, and 0.09 without."}}, "r²SCAN+rVV10": {"outcomes": {"50 to 200 °C": "no growth of Co, with solid Co2P favoured", "225 to 275 °C": "self-limited growth, with solid Co2P favoured", "300 to 500 °C": "unlimited growth, with solid C favoured", "525 to 575 °C": "unlimited growth, with solid C favoured; the precursor by itself deposits more if its residues can form Co2P"}, "°C": [100, 150, 200, 250, 300, 350, 400], "Co in a cycle": [0.022, 0.022, 0.12, 1.5, 0.54, 0.63, 1.1], "Co from the precursor alone": [0.026, 0.028, 0.036, 0.059, 0.29, 1.1, 2.1], "the same if its residues can form solids": [0.021, 0.028, 0.047, 0.07, 0.11, 0.21, 0.94], "still_changing_in_the_last_cycle": "75 to 100, 225, 275 to 375 and 600 to 650 °C", "earlier_cycles_that_did_grow_where_the_last_doesn't,_if_ten_or_more": {"100 °C": 20, "200 °C": 24}, "at_200_°C_where_the_cycles_give_no_growth": {"left_on_each_nm2": {"F*": 5.6, "P*": 1.9}, "Co in a cycle, as the mean of the last 20 of 200 more": 0.23, "most_limiting_step": "None was confirmed. Making Co(PF3)4* → Co(PF3)3* + PF3* ten times faster both ways raises the growth a few cycles later from 0.12 to 0.38, the most of 14 tried that pile up no residue, but that gain fades. Over the last 20 of 200 more cycles the mean growth is 0.33 with that haste, and 0.23 without. No other step was followed so long."}}, "optB88-vdW": {"outcomes": {"50 to 75 °C": "unlimited growth, with solid Co2P favoured", "100 to 200 °C": "unlimited growth, with solid C favoured", "225 to 350 °C": "unlimited growth, with solid C favoured; the precursor by itself deposits more if its residues can form Co2P", "375 to 650 °C": "no growth of Co, with solid C favoured; the precursor by itself deposits more if its residues can form Co2P"}, "°C": [100, 150, 200, 250, 300, 350, 400], "Co in a cycle": [2.6, 12, 0.79, 0.28, 0.74, 0.37, 0.037], "Co from the precursor alone": [2.9, 24, 68, 4.2, 3.0, 2.8, 1.5], "the same if its residues can form solids": [0.16, 3.8, 20, 72, 210, 530, 930], "still_changing_in_the_last_cycle": "125 to 450 °C", "earlier_cycles_that_did_grow_where_the_last_doesn't,_if_ten_or_more": {"375 °C": 86, "400 °C": 67}}, "RPBE": {"outcomes": {"50 to 650 °C": "no growth of Co"}, "°C": [100, 150, 200, 250, 300, 350, 400], "Co in a cycle": [0, 0, 0, 0, 0, 0, 0], "Co from the precursor alone": [0, 0, 0, 0, 0, 0, 0], "at_400_°C_where_the_cycles_give_no_growth": {"left_on_each_nm2": {}}}, "rev-vdW-DF2, if every adsorbate crowds every other": {"50 °C": "no growth of Co, with solid Co2P favoured", "75 to 100 °C": "unlimited growth, with solid Co2P favoured", "125 to 225 °C": "unlimited growth, with solid C favoured", "250 to 325 °C": "unlimited growth, with solid C favoured; the precursor by itself deposits more if its residues can form Co2P", "350 to 650 °C": "no growth of Co, with solid C favoured; the precursor by itself deposits more if its residues can form Co2P"}}, "one_simulated_cycle": {"about": "Cycle 100 of rev-vdW-DF2's simulation at 75 °C, on each nm². Only the largest amounts are given.", "doses": [{"dose": "CoH(PF3)4", "gases_given_off_less_taken_up": {"PF3(g)": 1.3, "CoH(PF3)4(g)": -0.41, "H2(g)": 0.28}, "left_after_its_purge": {"F*": 4.1, "PF*": 0.95, "H*": 0.85, "P*": 0.8, "PF3*": 0.43, "O*": 0.21}}, {"dose": "CH3CH2OH", "gases_given_off_less_taken_up": {"CH3CH2OH(g)": -7.0, "CH3CHO(g)": 6.9, "H2(g)": 6.9, "PF3(g)": 0.31, "CH2CHOH(g)": 0.027}, "left_after_its_purge": {"F*": 4.4, "P*": 1.1, "H*": 0.99, "PF*": 0.72, "O*": 0.22, "C2H2*": 0.17}}]}, "simulated_window_up_to_400_°C": {"rev-vdW-DF2": "none", "r²SCAN+rVV10": "none", "optB88-vdW": "none", "RPBE": "none", "agreement": "No functional has one.", "rev-vdW-DF2, if every adsorbate crowds every other": "none", "self-limited growth, without the window's other conditions": {"rev-vdW-DF2": "none", "r²SCAN+rVV10": "225 to 275 °C", "optB88-vdW": "none", "RPBE": "none"}}}